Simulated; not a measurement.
{"formula": "HfGe", "space_group": "Cmcm", "property": "orbital make-up of the electronic states", "method": {"name": "r²SCAN, with Löwdin's projections of the states", "program": "our DFT code", "known_error": "In our tests on 61 crystals, our DFT code and VASP agreed within 0.05 eV on a centre and 1 point on a share nine times in ten, but another choice of orbitals often changes a share by 10 to 60% of itself, and typically moves a centre by 0.1 eV, or by 0.3 for an early metal's d and 0.7 for a metal's p."}, "notes": ["Our DFT code projects the states on free atoms' orbitals, made orthogonal by Löwdin's method, and our own script averages over energy, so counts and shares are approximate.", "A shell's centre is the mean energy of the middle 80% of its filled states, over all its element's atoms, and its marks are the means around their 10% and 90% points. Its count includes its share of the bonds, so a formally empty shell has one too.", "Energies are from the Fermi level, and states are counted down to −17 eV. A shell may have gaps between its marks, so its centre is a mean and needn't be a level. Weight in a distant band can pull a mark far out, and the centre too.", "Densities of states are of both spins, and are converged to about 5%, except beside narrow peaks and in dips. Those at the Fermi level are averaged over about 0.1 eV, so beside a steep edge they take in its tail.", "The rest of the states lies in shells that aren't named, such as most elements' outer s, or in no orbital, as between the atoms. Most metals' empty p shells aren't projected on, so their neighbours' counts and shares take in part of that weight.", "These states are calculated without spin–orbit coupling, which would split Hf 5d."], "caution": "The crystal's structure or ground state is in some doubt; see the notes after the results.", "values": {"filled_shells": {"Hf 5d": {"electrons_per_atom": 3.2, "centre_eV": -2.81, "lower_mark_eV": -7.8, "upper_mark_eV": -0.6}, "Ge 4s": {"electrons_per_atom": 1.2, "centre_eV": -9.9, "lower_mark_eV": -12.2, "upper_mark_eV": -5.9}, "Ge 4p": {"electrons_per_atom": 2.9, "centre_eV": -4.09, "lower_mark_eV": -7.9, "upper_mark_eV": -1.9}}, "states_at_the_fermi_level_per_eV_per_atom": 0.3, "mean_states_per_eV_per_atom_in_ranges_from_the_fermi_level": {"−1.5 to 0 eV": 0.35, "−0.3 to 0 eV": 0.33, "0 to 0.3 eV": 0.29, "0 to 1.5 eV": 0.48}, "shares_at_the_fermi_level_percent": {"Hf 5d": 70, "Ge 4p": 19, "Ge 4s": 5, "the rest": 6}, "states_at_the_fermi_level_per_eV_per_atom_of_its_element": {"Hf 5d": 0.42, "Ge 4s": 0.029, "Ge 4p": 0.12}}, "structure": {"cell": {"a": 3.747, "b": 10.025, "c": 3.858}, "sites": [["Hf", "4c", 0, 0.1428, 0.25], ["Ge", "4c", 0, 0.4108, 0.25]], "relaxed_in": "r²SCAN", "starting_structure": "a calculated one from the Alexandria database"}, "ground_state": {"method": "r²SCAN", "program": "our DFT code", "energy_above_hull_meV_per_atom": 23, "magnetic_order": "none"}, "notes_on_the_results": {"notes": ["Within 1.5 eV of the Fermi level the density of states, per eV and atom and averaged over about 0.1 eV, is highest (0.66) at +1.05 eV. Within 1.5 eV of the Fermi level it is lowest (0.28) at +0.05 eV.", "The remaining notes are on the crystal's structure and ground state.", "Another structure of this formula, one built by analogy with a form of ZrGe, in space group Pnma, lies 21 meV per atom below the crystal."]}, "run_times": {"this_property": ["Our DFT code, r²SCAN single point with density of states (4 atoms, 900 k-points, 6,137-point k-mesh for the density of states): 18 s on 16 vCPUs (AMD EPYC)."]}}